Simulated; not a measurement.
{"material": "amorphous Si₆₀Al₃₂Zr₈ oxynitride with 51% N", "family": "silicate glasses and oxynitrides", "design": {"base": "Si", "second": "Al", "second_percent": 32, "third": "Zr", "third_percent": 8, "fourth": null, "fourth_percent": 0, "nitrogen": 51}, "nominal_atomic_percent": {"Al": 12.98, "N": 30.32, "O": 29.13, "Si": 24.33, "Zr": 3.24}, "method": "The learned potential PET-MAD-S 1.6 cooled 6 melts of about 99 atoms (starting temperature 3700 to 4200 K) at 82 to 93 K/ps, with its pressure corrected to DFT's, to 45% of their starting temperature, and then to 300 K in a few ps. r²SCAN+rVV10 then relaxed each glass's atoms and volume at 0 K. Springs kept the hot anions from pairing. So fast a quench leaves more disorder than a real glass has, and the composition may really crystallise or unmix. VASP then calculated the cells in r²SCAN+rVV10 at one k-point, without spin. A cell counts as relaxed if no force is over 0.15 eV/Å. A learned potential proposes how the ions follow a strain or a field, and directions in which it slides are pinned. That can leave one cell's modulus a fifth too high. The moduli are Voigt's averages, an upper bound. Neighbours are counted within 1.32 times the cation's usual distance to its three nearest anions, and their means are over the cations. The mean bond length averages each kind of bond's median. The formation energy is from the elements' crystals and molecules, whose runs had their own cutoff and k-meshes, with no correction. The electrons' responses are plain r²SCAN's. The spectrum is of independent electrons on a finer mesh, with the empty bands raised by HSE06's shift. Tauc's line is fitted where α is 30,000 to 200,000 per cm, and no gap is given where it ends well below the cells' lowest transitions. The index is at 633 nm, from ε∞ in a finite field, with that spectrum's dispersion.", "check_against_measurements": {"summary": "Against measurements on dense films and bulk glasses of oxides and oxynitrides, this method's mean error, and its root-mean-square error in a change, were: density 1% low and 5% (45 cases); Young's modulus 18% low and 21% (29 cases); index 1% high and 3% (34 cases); dielectric constant κ 3% low and 37% (76 cases); Tauc gap 13% low and 23% (31 cases, and 1 with no value). Over amorphous materials of all sorts, they were 1% high and 2% for 50 bond lengths, and 1% high and 13% for 53 coordination numbers. No formation energy or thermal conductivity was compared.", "properties": {"density": {"bar": "met", "least_change_taken_as_resolved": "12%"}, "Young's modulus": {"bar": "missed, with an error in a change of 21% (23% among films), against a bar of 11% and 64% for predicting no change", "least_change_taken_as_resolved": "26%"}, "refractive index": {"bar": "missed, with an error in a change of 4.1% among films, against a bar of 3.5% and 19% for predicting no change", "least_change_taken_as_resolved": "7%"}, "dielectric constant κ": {"bar": "missed, with an error in a change of 37% (45% among films), against a bar of 15% and 90% for predicting no change", "least_change_taken_as_resolved": "45%"}, "Tauc gap": {"bar": "missed, with an error in a change of 23%, against a bar of 9% and 39% for predicting no change", "least_change_taken_as_resolved": "26%"}, "mean bond length": {"bar": "missed, with an error in a change of 2.7% among films, against a bar of 2% and 22% for predicting no change", "least_change_taken_as_resolved": "4%"}, "mean coordination number": {"bar": "missed, with an error in a change of 13% (15% among films), against a bar of 10% and 69% for predicting no change", "least_change_taken_as_resolved": "17%"}}}, "density_g_per_cm3": {"mean": 3.195, "standard_error": 0.017, "cells": 6}, "youngs_modulus_gpa": {"mean": 178.266, "standard_error": 7.285, "cells": 6}, "refractive_index": {"mean": 1.894, "standard_error": 0.007, "cells": 4}, "static_dielectric_constant": {"mean": 8.739, "standard_error": 0.219, "cells": 4}, "tauc_gap_ev": {"mean": 3.985, "standard_error": 0.114, "cells": 4}, "mean_coordination": {"mean": 4.238, "standard_error": 0.021, "cells": 6}, "mean_bond_length_angstrom": {"mean": 1.801, "standard_error": 0.005, "cells": 6}, "formation_energy_ev_per_atom": {"mean": -2.067, "standard_error": 0.007, "cells": 6}, "reuss_lower_bound_on_youngs_modulus_gpa": 171.246, "neighbours": {"Al": {"N": {"number": 2.26, "median_distance_angstrom": 1.87}, "O": {"number": 1.961, "median_distance_angstrom": 1.828}}, "N": {"Al": {"number": 0.972, "median_distance_angstrom": 1.87}, "Si": {"number": 1.989, "median_distance_angstrom": 1.722}, "Zr": {"number": 0.274, "median_distance_angstrom": 2.175}}, "O": {"Al": {"number": 0.873, "median_distance_angstrom": 1.828}, "Si": {"number": 1.277, "median_distance_angstrom": 1.651}, "Zr": {"number": 0.382, "median_distance_angstrom": 2.202}}, "Si": {"N": {"number": 2.472, "median_distance_angstrom": 1.722}, "O": {"number": 1.535, "median_distance_angstrom": 1.651}}, "Zr": {"N": {"number": 2.579, "median_distance_angstrom": 2.175}, "O": {"number": 3.474, "median_distance_angstrom": 2.202}}}, "spectrum": {"note": "Near and below the gap it includes the defect states that so fast a quench leaves.", "photon_energy_ev": [3.0, 3.5, 4.0, 4.5, 5.0, 5.5, 6.0, 6.5, 7.0], "epsilon_2": [0.0, 0.001, 0.008, 0.071, 0.287, 0.573, 0.815, 1.094, 1.43]}, "notes_on_the_results": {"remarks": ["HSE06's highest filled and lowest empty levels at Γ, which may be a defect's, lie 3.91, 4.64, 3.68, 3.94 eV apart in the cells. It puts the six levels on each side of the gap 1.01 eV further apart, on average, than r²SCAN does.", "Tauc's line is fitted to the cells' mean r²SCAN spectrum of independent electrons, raised by that much, where α is 30,000 to 200,000 cm⁻¹. α first reaches 10,000 cm⁻¹ at 4.75 eV and 100,000 cm⁻¹ at 5.80 eV.", "The cells' own indices are 1.901, 1.879, 1.884, 1.910, and those cells' mean density is 3.200 g/cm³."]}, "run_times": ["melt and quench on the learned potential PET-MAD-S 1.6 (with VASP's single points, to correct its pressure), 6 runs (96 to 101 atoms): 6,443 to 6,773 s each on 4 vCPUs (AMD EPYC).", "r²SCAN+rVV10 relaxation in VASP, 6 runs (96 to 101 atoms): 178 to 308 s each on 16 vCPUs (AMD EPYC, Intel Xeon).", "r²SCAN response to a field in VASP, 4 runs (96 to 101 atoms): 464 to 1,075 s each on 16 vCPUs (AMD EPYC, Intel Xeon).", "r²SCAN+rVV10 force constants in VASP, 4 runs (96 to 101 atoms): 458 to 720 s each on 16 vCPUs (AMD EPYC, Intel Xeon).", "r²SCAN+rVV10 elastic constants in VASP, 6 runs (96 to 101 atoms): 455 to 1,204 s each on 16 vCPUs (AMD EPYC, Intel Xeon).", "HSE06 levels in VASP, 4 runs (96 to 101 atoms): 103 to 189 s each on 16 vCPUs (AMD EPYC, Intel Xeon).", "r²SCAN optical spectrum in VASP, 4 runs (96 to 101 atoms): 382 to 549 s each on 16 vCPUs (AMD EPYC, Intel Xeon)."]}